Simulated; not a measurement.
{"formula": "TiO", "space_group": "P1", "property": "electric field gradients and quadrupole couplings", "method": {"name": "r²SCAN+U (U = 1.4 eV on Ti)", "program": "dft", "known_error": "In our tests on 74 crystals, none a known magnet or with a U, 83 quadrupole couplings lay typically 10% from the measured ones, but small ones can be far off, and in four salts with nearly degenerate d orbitals Fe's Mössbauer splittings were mostly 1.6 to 3 times too large."}, "notes": ["The gradients are for atoms at rest. Vzz is the tensor's principal value of largest size. A coupling is the size of eQVzz/h, for the isotope's tabulated quadrupole moment Q (Stone, IAEA, INDC(NDS)-0833, 2021). A site's number counts its element's sites in the structure's order.", "The gradients are those of the magnetic state, whose order, uneven filling of the orbitals or slight distortion can give a site a gradient or an asymmetry that the structure's symmetry forbids. Where it makes a site's atoms differ, the largest is given. An NQR line leaves out the hyperfine field of that order, which would split it.", "The remaining notes are on the crystal's structure and ground state.", "r²SCAN+U can choose the wrong magnetic order, or give one to a crystal that really has none.", "A U can give moments to a compound with one d electron that really has none, as it does the metal SrVO₃, and VO₂, whose ions really pair."], "caution": "Some of these results are doubtful; see the notes after them.", "structure": {"cell": {"a": 5.268, "b": 5.218, "c": 5.952, "alpha": 105.46, "beta": 89.62, "gamma": 100.75}, "sites": [["Ti", "1a", 0, 0, 0], ["Ti", "1a", 0.0043, 0.0068, 0.4846], ["Ti", "1a", 0.2346, 0.4862, 0.3704], ["Ti", "1a", 0.2799, 0.499, 0.8458], ["Ti", "1a", 0.5284, 0.9892, 0.2334], ["Ti", "1a", 0.7524, 0.4692, 0.5949], ["Ti", "1a", 0.7574, 0.4552, 0.1136], ["O", "1a", 0.1092, 0.7327, 0.6772], ["O", "1a", 0.1284, 0.7385, 0.1728], ["O", "1a", 0.3738, 0.2486, 0.0588], ["O", "1a", 0.3863, 0.2311, 0.532], ["O", "1a", 0.6422, 0.7254, 0.4094], ["O", "1a", 0.6471, 0.7285, 0.9294], ["O", "1a", 0.9021, 0.2484, 0.8015]], "relaxed_in": "r²SCAN+U (U = 1.4 eV on Ti)", "starting_structure": "a calculated one from the Open Quantum Materials Database"}, "values": {"sites": {"Ti1": {"Vzz_1e21_V_per_m2": -5.25, "asymmetry": 0.75, "Vzz_axis": "at 83° to its shortest bond (to O)", "isotope": "49Ti", "quadrupole_coupling_size_MHz": 31.4, "highest_NQR_line_MHz": 6.32}, "Ti2": {"Vzz_1e21_V_per_m2": -6.2, "asymmetry": 0.22, "Vzz_axis": "towards a neighbouring O", "isotope": "49Ti", "quadrupole_coupling_size_MHz": 37.0, "highest_NQR_line_MHz": 7.89}, "Ti3": {"Vzz_1e21_V_per_m2": -3.23, "asymmetry": 0.16, "Vzz_axis": "at 83° to its shortest bond (to O)", "isotope": "49Ti", "quadrupole_coupling_size_MHz": 19.3, "highest_NQR_line_MHz": 4.13}, "Ti4": {"Vzz_1e21_V_per_m2": 3.41, "asymmetry": 0.91, "Vzz_axis": "towards a neighbouring O", "isotope": "49Ti", "quadrupole_coupling_size_MHz": 20.4, "highest_NQR_line_MHz": 3.98}, "Ti5": {"Vzz_1e21_V_per_m2": -5.48, "asymmetry": 0.29, "Vzz_axis": "at 77° to its shortest bond (to O)", "isotope": "49Ti", "quadrupole_coupling_size_MHz": 32.7, "highest_NQR_line_MHz": 6.96}, "Ti6": {"Vzz_1e21_V_per_m2": -4.04, "asymmetry": 0.8, "Vzz_axis": "at 75° to its shortest bond (to O)", "isotope": "49Ti", "quadrupole_coupling_size_MHz": 24.1, "highest_NQR_line_MHz": 4.81}, "Ti7": {"Vzz_1e21_V_per_m2": -6.19, "asymmetry": 0.55, "Vzz_axis": "towards a neighbouring O", "isotope": "49Ti", "quadrupole_coupling_size_MHz": 37.0, "highest_NQR_line_MHz": 7.67}, "O1": {"Vzz_1e21_V_per_m2": -2.3, "asymmetry": 0.65, "isotope": "17O", "quadrupole_coupling_size_MHz": 1.42, "highest_NQR_line_MHz": 0.399}, "O2": {"Vzz_1e21_V_per_m2": -1.32, "asymmetry": 0.57, "isotope": "17O", "quadrupole_coupling_size_MHz": 0.818, "highest_NQR_line_MHz": 0.232}, "O3": {"Vzz_1e21_V_per_m2": -1.75, "asymmetry": 0.59, "isotope": "17O", "quadrupole_coupling_size_MHz": 1.08, "highest_NQR_line_MHz": 0.307}, "O4": {"Vzz_1e21_V_per_m2": 1.93, "asymmetry": 0.75, "isotope": "17O", "quadrupole_coupling_size_MHz": 1.2, "highest_NQR_line_MHz": 0.33}, "O5": {"Vzz_1e21_V_per_m2": 1.92, "asymmetry": 0.91, "isotope": "17O", "quadrupole_coupling_size_MHz": 1.19, "highest_NQR_line_MHz": 0.319}, "O6": {"Vzz_1e21_V_per_m2": -0.46, "asymmetry": 0.71, "isotope": "17O", "quadrupole_coupling_size_MHz": 0.287, "highest_NQR_line_MHz": 0.08}, "O7": {"Vzz_1e21_V_per_m2": 0.82, "asymmetry": 0.68, "isotope": "17O", "quadrupole_coupling_size_MHz": 0.507, "highest_NQR_line_MHz": 0.142}}}, "ground_state": {"method": "r²SCAN+U", "program": "dft", "energy_above_hull_meV_per_atom": 49, "magnetic_order": "ferrimagnetic"}, "notes_on_the_results": {"notes": ["Where the asymmetry is near 1, Vzz's sign and axis say little.", "The remaining notes are on the crystal's structure and ground state.", "Another structure of this formula, one from the Materials Project in space group P-62m, lies 36 meV per atom below the crystal.", "The lowest calculated mixture of competing phases rests on the fitted energy of Ti, with which that metal's compounds are usually off by 0.1 eV for each of its atoms, and seldom by over 0.3. Alloys and other metal-rich compounds of Ti are left out in r²SCAN+U, and one of them might lower the mixture.", "The electrons with a U may settle in several states, and this is the lowest that a search found in this cell."]}, "run_times": {"this_property": ["r²SCAN+U single point with electric field gradients (14 atoms, 280 k-points, spin-polarised): 50 s on 16 vCPUs (AMD EPYC)."]}}